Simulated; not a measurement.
{"formula": "RbLaF4", "space_group": "Pnma", "property": "large polarons", "method": {"name": "r²SCAN, by Fröhlich's model and Feynman's solution of it, from the band masses, the Born charges and the vibrations at Γ", "program": "dft", "known_error": "In our tests on six simple semiconductors and halides, the electrons' coupling lay within 20% of the value that follows from measurements in five (listed by Devreese, arXiv:cond-mat/0004497) and was half of it in CuCl (whose measured phonon we took from memory), and holes, edges of d or f bands and compounds of Pb, Bi or Po weren't tested."}, "notes": ["Masses are in electron masses, at the polar phonons' energy from each band edge, and α is the Fröhlich coupling. The model leaves out short-range forces, which can trap a carrier whatever its α.", "Here k is in the reciprocal vectors of the cell that is given.", "The remaining notes are on the crystal's structure and ground state.", "The gap of a halide in r²SCAN is typically 25 to 35% too narrow, by our tests."], "structure": {"cell": {"a": 6.466, "b": 3.858, "c": 16.136}, "sites": [["Rb", "4c", 0.2237, 0.25, 0.2009], ["La", "4c", 0.2519, 0.25, 0.9413], ["F", "4c", 0.0957, 0.25, 0.8108], ["F", "4c", 0.1085, 0.25, 0.3692], ["F", "4c", 0.1344, 0.25, 0.5375], ["F", "4c", 0.4997, 0.25, 0.4436]], "relaxed_in": "r²SCAN", "starting_structure": "a measured one from the Crystallography Open Database"}, "values": {"electron_frohlich_coupling": null, "electron_polaron_binding_meV": null, "electron_polaron_mass_m_e": null, "hole_frohlich_coupling": null, "hole_polaron_binding_meV": null, "hole_polaron_mass_m_e": null, "mean_longitudinal_polar_phonon_meV": 45}, "ground_state": {"method": "r²SCAN", "program": "dft", "energy_above_hull_meV_per_atom": 0, "magnetic_order": "none"}, "notes_on_the_results": {"notes": ["ε∞ is 2.38 and ε₀ is 8.24, and 1/ε∞ − 1/ε₀, as a mean over directions, is 0.297. The longitudinal polar modes that screen most lie between 31 and 51 meV.", "Electrons, at the zone-boundary point k = (0, 0.5, 0): their bands are flat in some direction, so they have no mass, and the model doesn't apply.", "Holes, at a point near k = (0.4, 0.43, 0): the conductivity mass is 17, and α uses ⟨√m⟩² = 26, over 3 bands. Summed over the polar modes, α is 26.56, and with a mean phonon of 44 meV the length √(ħ/2mω) is 1.8 Å. The polaron is bound by 3440 meV, and its mass is 210000. The bands' mixing, which is left out, would make the polaron heavier. By direction and band, the masses run from about 5.0 to 300 or more, so one mass stands for them only roughly. The polaron's binding and mass are unsure, since so strongly coupled a carrier may well trap itself and hop, which a large polaron's model doesn't describe. None of these numbers for the holes counts as a value, since in r²SCAN another valley at a point near k = (0, 0.24, 0), or a flat stretch of the band, lies within 0.05 eV of their edge, and the model leaves that out."]}, "run_times": {"this_property": ["r²SCAN DFPT Γ-point phonons, permittivity and Born charges with their ground state (24 atoms, 24 k-points, further k-points of its own for the field's response): 56 s on 16 vCPUs (AMD EPYC).", "r²SCAN single point with band energies, 2 runs (24 atoms, 24 k-points): 13 s (bands at 56 k-points) and 23 s (bands at 197 k-points) on 16 vCPUs (AMD EPYC).", "r²SCAN single point with band energies, 6 runs (24 atoms, 24 k-points): from 10 s (bands at 1 k-point) to 13 s (bands at 4 k-points) on 4 vCPUs (AMD EPYC), summing to 71 s.", "Together these used 29 vCPU-minutes."]}}